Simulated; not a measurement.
{"material": "amorphous Ta₀.₉Ge₀.₁O₂.₄₅ on GaN", "family": "amorphous insulators on GaN and silicon carbide", "design": {"channel": "GaN", "host": "Ta", "guest": "Ge", "share": 0.1, "nitrogen": 0}, "what": "one periodic stack of amorphous Ta₀.₉Ge₀.₁O₂.₄₅ and GaN(0001), with two interfaces", "formula": "Ga120Ta28Ge3H18N120O85", "method": "Quenched from the melt with the learned potential PET-MAD, and partly relaxed in r²SCAN with the channel's inner planes held. The barriers use this stack's line-up, HSE06 edges for the channel, and dielectric-dependent PBE0 edges for the vibrating glass. The channel is two mirrored halves, whose backs are capped with hydrogen and face each other across a gap.", "check_against_measurements": {"summary": "Barriers for holes were compared with 18 photoemission values from three groups, mostly of simple oxides on GaN. A change of insulator within one group's values was 0.63 eV off, against 1.03 eV for predicting no change, but among the metal oxides alone it was hardly better than predicting no change. Barriers for electrons failed the same check (1.6 eV off, no better than no change), and oxynitrides, the interface's own dipole and the other properties are unchecked.", "properties": {"barrier for holes": {"bar": "missed, with an error in a change of 0.63 eV, where 0.5 was allowed and predicting no change gives 1.03", "least_change_taken_as_resolved": "0.65 eV"}}, "failed": {"barrier for electrons": "an error in a change of 1.63 eV, against a bar of 0.50 and 1.60 for predicting no change"}}, "known_limit": "Against 12 measured cases on GaN and SiC, ten of this method's conduction edges were within about 0.8 eV, as often high as low. MgO's was about 3 eV too low, and that of an oxide of Al and Ti 1.5 eV too high. So a change in the barrier for electrons between insulators was no better than predicting none.", "caveats": ["By our own rule, a cell is partly crystallised if its cations' strongest Bragg peak is over half a perfect crystal's. Glassy ones have 0.15 to 0.4 of it, and some lie between.", "The hybrid's gaps of these glasses can miss those of real films by about 2 eV either way. Silica's is 9.9 eV against a measured 8.9 (Afanas'ev and Stesmans, 2000), and MgO's barriers on GaN are 2.3 eV for holes and 0.1 for electrons, against a measured 1.2 and 2.8 (Supardan and colleagues, 2019)."], "against_photoemission": "This very pair wasn't compared. In the check's Ta₂O₅ on GaN, the insulator's conduction edge over the channel's valence edge is 0.78 eV above one group's measured value, and the barrier for holes is 0.44 eV above one group's measured value. This design may miss by another amount.", "quench_ps": 13.8, "partly_crystallised": false, "strongest_bragg_peak_of_the_cations": 0.254, "barriers_ev": {"electrons": 1.539, "holes": 1.077}, "r2scan_gap_at_one_k_point_ev": 1.905, "largest_force_left_ev_angstrom": 0.102, "structure_from_learned_potential": {"lattice_angstrom": [[9.567, 5.524, 0.0], [-9.567, 5.524, 0.0], [0.0, 0.0, 47.115]], "sites_fractional": [["Ga", 0.0002, 0.4941, 0.5919], ["Ga", 0.1697, 0.8361, 0.5961], ["Ga", 0.9944, 0.9939, 0.592], ["Ga", 0.1611, 0.3237, 0.5957], ["Ga", 0.3294, 0.6622, 0.5965], ["Ga", 0.3365, 0.1668, 0.5941], ["Ga", 0.4985, 0.4985, 0.598], ["Ga", 0.6658, 0.8348, 0.5936], ["Ga", 0.5036, 0.9994, 0.5933], ["Ga", 0.6686, 0.3368, 0.596], ["Ga", 0.8393, 0.669, 0.5948], ["Ga", 0.8316, 0.164, 0.5956], ["N", 0.1659, 0.6671, 0.5823], ["N", 0.3361, 0.9993, 0.5811], ["N", 0.1665, 0.1608, 0.5815], ["N", 0.3299, 0.4941, 0.5835], ["N", 0.4937, 0.8281, 0.5809], ["N", 0.5024, 0.3368, 0.5824], ["N", 0.6679, 0.665, 0.5836], ["N", 0.8298, 1.0, 0.5798], ["N", 0.6687, 0.1703, 0.5822], ["N", 0.8343, 0.5014, 0.5809], ["N", 0.0037, 0.8315, 0.5809], ["N", 0.9992, 0.3264, 0.5807], ["Ga", 0.1674, 0.6677, 0.5405], ["Ga", 0.3334, 0.9996, 0.5401], ["Ga", 0.1671, 0.1664, 0.5401], ["Ga", 0.3331, 0.4992, 0.5413], ["Ga", 0.4985, 0.8322, 0.5399], ["Ga", 0.5009, 0.3345, 0.5408], ["Ga", 0.6665, 0.6658, 0.541], ["Ga", 0.8324, 0.0003, 0.5394], ["Ga", 0.6676, 0.1678, 0.5405], ["Ga", 0.8329, 0.5001, 0.54], ["Ga", 0.0008, 0.8325, 0.5398], ["Ga", 0.9999, 0.3315, 0.5398], ["N", 0.0, 0.5, 0.5268], ["N", 0.1667, 0.8333, 0.5268], ["N", 0.0, 0.0, 0.5268], ["N", 0.1667, 0.3333, 0.5268], ["N", 0.3333, 0.6667, 0.5268], ["N", 0.3333, 0.1667, 0.5268], ["N", 0.5, 0.5, 0.5268], ["N", 0.6667, 0.8333, 0.5268], ["N", 0.5, 0.0, 0.5268], ["N", 0.6667, 0.3333, 0.5268], ["N", 0.8333, 0.6667, 0.5268], ["N", 0.8333, 0.1667, 0.5268], ["Ga", 0.0, 0.5, 0.4853], ["Ga", 0.1667, 0.8333, 0.4853], ["Ga", 0.0, 0.0, 0.4853], ["Ga", 0.1667, 0.3333, 0.4853], ["Ga", 0.3333, 0.6667, 0.4853], ["Ga", 0.3333, 0.1667, 0.4853], ["Ga", 0.5, 0.5, 0.4853], ["Ga", 0.6667, 0.8333, 0.4853], ["Ga", 0.5, 0.0, 0.4853], ["Ga", 0.6667, 0.3333, 0.4853], ["Ga", 0.8333, 0.6667, 0.4853], ["Ga", 0.8333, 0.1667, 0.4853], ["N", 0.1667, 0.6667, 0.4717], ["N", 0.3333, 1.0, 0.4717], ["N", 0.1667, 0.1667, 0.4717], ["N", 0.3333, 0.5, 0.4717], ["N", 0.5, 0.8333, 0.4717], ["N", 0.5, 0.3333, 0.4717], ["N", 0.6667, 0.6667, 0.4717], ["N", 0.8333, 1.0, 0.4717], ["N", 0.6667, 0.1667, 0.4717], ["N", 0.8333, 0.5, 0.4717], ["N", 0.0, 0.8333, 0.4717], ["N", 1.0, 0.3333, 0.4717], ["Ga", 0.1667, 0.6667, 0.4301], ["Ga", 0.3333, 1.0, 0.4301], ["Ga", 0.1667, 0.1667, 0.4301], ["Ga", 0.3333, 0.5, 0.4301], ["Ga", 0.5, 0.8333, 0.4301], ["Ga", 0.5, 0.3333, 0.4301], ["Ga", 0.6667, 0.6667, 0.4301], ["Ga", 0.8333, 1.0, 0.4301], ["Ga", 0.6667, 0.1667, 0.4301], ["Ga", 0.8333, 0.5, 0.4301], ["Ga", 0.0, 0.8333, 0.4301], ["Ga", 1.0, 0.3333, 0.4301], ["N", 0.0, 0.5, 0.4166], ["N", 0.1667, 0.8333, 0.4166], ["N", 0.0, 0.0, 0.4166], ["N", 0.1667, 0.3333, 0.4166], ["N", 0.3333, 0.6667, 0.4166], ["N", 0.3333, 0.1667, 0.4166], ["N", 0.5, 0.5, 0.4166], ["N", 0.6667, 0.8333, 0.4166], ["N", 0.5, 0.0, 0.4166], ["N", 0.6667, 0.3333, 0.4166], ["N", 0.8333, 0.6667, 0.4166], ["N", 0.8333, 0.1667, 0.4166], ["Ga", 0.0, 0.5, 0.375], ["Ga", 0.1667, 0.8333, 0.375], ["Ga", 0.0, 0.0, 0.375], ["Ga", 0.1667, 0.3333, 0.375], ["Ga", 0.3333, 0.6667, 0.375], ["Ga", 0.3333, 0.1667, 0.375], ["Ga", 0.5, 0.5, 0.375], ["Ga", 0.6667, 0.8333, 0.375], ["Ga", 0.5, 0.0, 0.375], ["Ga", 0.6667, 0.3333, 0.375], ["Ga", 0.8333, 0.6667, 0.375], ["Ga", 0.8333, 0.1667, 0.375], ["N", 0.1667, 0.6667, 0.3614], ["N", 0.3333, 1.0, 0.3614], ["N", 0.1667, 0.1667, 0.3614], ["N", 0.3333, 0.5, 0.3614], ["N", 0.5, 0.8333, 0.3614], ["N", 0.5, 0.3333, 0.3614], ["N", 0.6667, 0.6667, 0.3614], ["N", 0.8333, 1.0, 0.3614], ["N", 0.6667, 0.1667, 0.3614], ["N", 0.8333, 0.5, 0.3614], ["N", 0.0, 0.8333, 0.3614], ["N", 1.0, 0.3333, 0.3614], ["H", 0.3333, 1.0, 0.3398], ["H", 0.1667, 0.1667, 0.3398], ["H", 0.3333, 0.5, 0.3398], ["H", 0.5, 0.8333, 0.3398], ["H", 0.6667, 0.6667, 0.3398], ["H", 0.6667, 0.1667, 0.3398], ["H", 0.8333, 0.5, 0.3398], ["H", 0.0, 0.8333, 0.3398], ["H", 1.0, 0.3333, 0.3398], ["Ga", 0.0002, 0.5029, 0.0007], ["Ga", 0.1696, 0.8385, 0.0017], ["Ga", 0.0041, 0.0079, 0.9993], ["Ga", 0.1685, 0.339, 0.9994], ["Ga", 0.3335, 0.6697, 0.002], ["Ga", 0.3378, 0.1702, 0.9999], ["Ga", 0.5005, 0.5067, 0.0008], ["Ga", 0.6743, 0.8407, 0.0023], ["Ga", 0.5076, 0.0014, 0.9981], ["Ga", 0.6666, 0.3369, 0.9984], ["Ga", 0.8325, 0.6694, 0.9989], ["Ga", 0.8367, 0.1701, 0.9983], ["N", 0.1644, 0.6694, 0.0145], ["N", 0.3424, 0.0039, 0.0136], ["N", 0.1718, 0.1737, 0.0136], ["N", 0.3329, 0.5019, 0.0142], ["N", 0.5027, 0.8344, 0.014], ["N", 0.503, 0.3396, 0.0128], ["N", 0.6691, 0.6699, 0.0145], ["N", 0.8401, 0.0086, 0.0145], ["N", 0.6705, 0.1723, 0.0123], ["N", 0.8335, 0.5035, 0.0129], ["N", 0.9979, 0.837, 0.013], ["N", 0.0005, 0.3366, 0.0133], ["Ga", 0.1658, 0.6668, 0.0556], ["Ga", 0.3356, 0.0009, 0.0548], ["Ga", 0.1674, 0.1677, 0.0548], ["Ga", 0.3329, 0.4995, 0.0553], ["Ga", 0.5004, 0.834, 0.0552], ["Ga", 0.5007, 0.3341, 0.0546], ["Ga", 0.6674, 0.667, 0.0553], ["Ga", 0.8351, 0.002, 0.0553], ["Ga", 0.6674, 0.1674, 0.0541], ["Ga", 0.8331, 0.5005, 0.0546], ["Ga", 0.9988, 0.8337, 0.0547], ["Ga", 0.9998, 0.3331, 0.0547], ["N", 0.0, 0.5, 0.0687], ["N", 0.1667, 0.8333, 0.0687], ["N", 0.0, 0.0, 0.0687], ["N", 0.1667, 0.3333, 0.0687], ["N", 0.3333, 0.6667, 0.0687], ["N", 0.3333, 0.1667, 0.0687], ["N", 0.5, 0.5, 0.0687], ["N", 0.6667, 0.8333, 0.0687], ["N", 0.5, 0.0, 0.0687], ["N", 0.6667, 0.3333, 0.0687], ["N", 0.8333, 0.6667, 0.0687], ["N", 0.8333, 0.1667, 0.0687], ["Ga", 0.0, 0.5, 0.1102], ["Ga", 0.1667, 0.8333, 0.1102], ["Ga", 0.0, 0.0, 0.1102], ["Ga", 0.1667, 0.3333, 0.1102], ["Ga", 0.3333, 0.6667, 0.1102], ["Ga", 0.3333, 0.1667, 0.1102], ["Ga", 0.5, 0.5, 0.1102], ["Ga", 0.6667, 0.8333, 0.1102], ["Ga", 0.5, 0.0, 0.1102], ["Ga", 0.6667, 0.3333, 0.1102], ["Ga", 0.8333, 0.6667, 0.1102], ["Ga", 0.8333, 0.1667, 0.1102], ["N", 0.1667, 0.6667, 0.1238], ["N", 0.3333, 1.0, 0.1238], ["N", 0.1667, 0.1667, 0.1238], ["N", 0.3333, 0.5, 0.1238], ["N", 0.5, 0.8333, 0.1238], ["N", 0.5, 0.3333, 0.1238], ["N", 0.6667, 0.6667, 0.1238], ["N", 0.8333, 1.0, 0.1238], ["N", 0.6667, 0.1667, 0.1238], ["N", 0.8333, 0.5, 0.1238], ["N", 0.0, 0.8333, 0.1238], ["N", 1.0, 0.3333, 0.1238], ["Ga", 0.1667, 0.6667, 0.1654], ["Ga", 0.3333, 1.0, 0.1654], ["Ga", 0.1667, 0.1667, 0.1654], ["Ga", 0.3333, 0.5, 0.1654], ["Ga", 0.5, 0.8333, 0.1654], ["Ga", 0.5, 0.3333, 0.1654], ["Ga", 0.6667, 0.6667, 0.1654], ["Ga", 0.8333, 1.0, 0.1654], ["Ga", 0.6667, 0.1667, 0.1654], ["Ga", 0.8333, 0.5, 0.1654], ["Ga", 0.0, 0.8333, 0.1654], ["Ga", 1.0, 0.3333, 0.1654], ["N", 0.0, 0.5, 0.179], ["N", 0.1667, 0.8333, 0.179], ["N", 0.0, 0.0, 0.179], ["N", 0.1667, 0.3333, 0.179], ["N", 0.3333, 0.6667, 0.179], ["N", 0.3333, 0.1667, 0.179], ["N", 0.5, 0.5, 0.179], ["N", 0.6667, 0.8333, 0.179], ["N", 0.5, 0.0, 0.179], ["N", 0.6667, 0.3333, 0.179], ["N", 0.8333, 0.6667, 0.179], ["N", 0.8333, 0.1667, 0.179], ["Ga", 0.0, 0.5, 0.2205], ["Ga", 0.1667, 0.8333, 0.2205], ["Ga", 0.0, 0.0, 0.2205], ["Ga", 0.1667, 0.3333, 0.2205], ["Ga", 0.3333, 0.6667, 0.2205], ["Ga", 0.3333, 0.1667, 0.2205], ["Ga", 0.5, 0.5, 0.2205], ["Ga", 0.6667, 0.8333, 0.2205], ["Ga", 0.5, 0.0, 0.2205], ["Ga", 0.6667, 0.3333, 0.2205], ["Ga", 0.8333, 0.6667, 0.2205], ["Ga", 0.8333, 0.1667, 0.2205], ["N", 0.1667, 0.6667, 0.2341], ["N", 0.3333, 1.0, 0.2341], ["N", 0.1667, 0.1667, 0.2341], ["N", 0.3333, 0.5, 0.2341], ["N", 0.5, 0.8333, 0.2341], ["N", 0.5, 0.3333, 0.2341], ["N", 0.6667, 0.6667, 0.2341], ["N", 0.8333, 1.0, 0.2341], ["N", 0.6667, 0.1667, 0.2341], ["N", 0.8333, 0.5, 0.2341], ["N", 0.0, 0.8333, 0.2341], ["N", 1.0, 0.3333, 0.2341], ["H", 0.3333, 1.0, 0.2557], ["H", 0.1667, 0.1667, 0.2557], ["H", 0.3333, 0.5, 0.2557], ["H", 0.5, 0.8333, 0.2557], ["H", 0.6667, 0.6667, 0.2557], ["H", 0.6667, 0.1667, 0.2557], ["H", 0.8333, 0.5, 0.2557], ["H", 0.0, 0.8333, 0.2557], ["H", 1.0, 0.3333, 0.2557], ["Ta", 0.5116, 0.5545, 0.6752], ["O", 0.6454, 0.0706, 0.6857], ["O", 0.6008, 0.9031, 0.8147], ["O", 0.7125, 0.6559, 0.6784], ["Ta", 0.6556, 0.6811, 0.9419], ["O", 0.9672, 0.7779, 0.6934], ["O", 0.3395, 0.4202, 0.8721], ["Ta", 0.8102, 0.5386, 0.8245], ["Ta", 0.133, 0.5994, 0.7446], ["O", 0.7781, 0.9294, 0.6741], ["O", 0.1655, 0.8663, 0.9641], ["O", 0.3274, 0.1748, 0.7757], ["O", 0.1064, 0.2501, 0.6325], ["O", 0.9691, 0.6164, 0.7395], ["O", 0.3374, 0.1571, 0.9615], ["O", 0.3851, 0.8063, 0.8805], ["Ta", 0.8714, 0.5074, 0.6518], ["O", 0.6301, 0.5871, 0.9071], ["O", 0.1233, 0.0709, 0.8648], ["O", 0.8323, 0.4412, 0.7898], ["O", 0.9393, 0.719, 0.8208], ["O", 0.8819, 0.6746, 0.6358], ["O", 0.5136, 0.011, 0.6334], ["O", 0.1924, 0.8738, 0.6352], ["O", 0.5695, 0.1928, 0.7961], ["O", 0.8278, 0.3452, 0.9081], ["Ta", 0.7364, 0.2544, 0.7792], ["O", 0.7585, 0.8527, 0.7732], ["Ta", 0.4344, 0.9939, 0.8857], ["O", 0.0966, 0.4178, 0.7368], ["O", 0.3346, 0.6774, 0.8317], ["O", 0.4978, 0.7219, 0.6818], ["O", 0.1501, 0.3587, 0.9602], ["Ta", 0.255, 0.6511, 0.6729], ["Ta", 0.3788, 0.2894, 0.7444], ["O", 0.4592, 0.4679, 0.7588], ["Ta", 0.8838, 0.8406, 0.6633], ["O", 0.6772, 0.5209, 0.8515], ["Ta", 0.5861, 0.9063, 0.6629], ["O", 0.797, 0.6432, 0.959], ["O", 0.7249, 0.857, 0.9643], ["Ge", 0.6749, 0.6523, 0.8724], ["O", 0.3805, 0.8506, 0.6709], ["Ge", 0.1495, 0.3478, 0.7088], ["O", 0.9134, 0.9682, 0.8237], ["O", 0.0596, 0.352, 0.9122], ["O", 0.1673, 0.9652, 0.8181], ["Ge", 0.0381, 0.7398, 0.9035], ["O", 0.8716, 0.0631, 0.9134], ["O", 0.2538, 0.6916, 0.7166], ["Ta", 0.5554, 0.1136, 0.7164], ["Ta", 0.3585, 0.0159, 0.6525], ["Ta", 0.4037, 0.7824, 0.8003], ["O", 0.8409, 0.7983, 0.8678], ["Ta", 0.6893, 0.9932, 0.9342], ["O", 0.4848, 0.7029, 0.7757], ["Ta", 0.1818, 0.5354, 0.9363], ["O", 0.2948, 0.9583, 0.913], ["O", 0.7981, 0.4657, 0.6908], ["O", 0.4291, 0.0329, 0.8463], ["O", 0.8662, 0.5984, 0.9068], ["O", 0.6131, 0.8268, 0.6305], ["Ta", 0.619, 0.6463, 0.7699], ["O", 0.9692, 0.4483, 0.6298], ["Ta", 0.3573, 0.0844, 0.8128], ["Ta", 0.9609, 0.3741, 0.8751], ["O", 0.3664, 0.1638, 0.6324], ["Ta", 0.3012, 0.235, 0.8743], ["O", 0.7286, 0.231, 0.7402], ["O", 0.5164, 0.256, 0.7321], ["O", 0.6773, 0.3527, 0.9588], ["O", 0.1183, 0.6431, 0.9155], ["O", 0.4635, 0.4207, 0.7012], ["O", 0.1826, 0.175, 0.9147], ["O", 0.4771, 0.9634, 0.737], ["O", 0.8874, 0.4596, 0.8485], ["O", 0.9985, 0.2539, 0.6882], ["O", 0.2234, 0.6603, 0.7779], ["O", 0.9839, 0.4937, 0.9599], ["O", 0.5043, 0.5564, 0.9626], ["O", 0.0912, 0.7954, 0.8687], ["O", 0.07, 0.603, 0.6726], ["O", 0.0372, 0.0197, 0.6729], ["O", 0.7031, 0.3822, 0.6345], ["Ta", 0.019, 0.8959, 0.8476], ["O", 0.2891, 0.6327, 0.6348], ["Ta", 0.9656, 0.1361, 0.6569], ["O", 0.3585, 0.2277, 0.8357], ["O", 0.3699, 0.9277, 0.7942], ["Ta", 0.8427, 0.6219, 0.7135], ["O", 0.5624, 0.9897, 0.9616], ["O", 0.8331, 0.1583, 0.7895], ["O", 0.9137, 0.9287, 0.6275], ["O", 0.4293, 0.1914, 0.8883], ["O", 0.7162, 0.643, 0.7359], ["Ta", 0.1972, 0.0109, 0.9396], ["Ta", 0.3496, 0.6114, 0.8711], ["O", 0.6061, 0.0505, 0.9042], ["O", 0.3294, 0.5819, 0.9118], ["O", 0.9108, 0.2201, 0.8567], ["Ta", 0.7822, 0.9756, 0.8023], ["O", 0.8177, 0.1256, 0.6346], ["O", 0.6782, 0.5756, 0.7973], ["O", 0.0479, 0.0539, 0.9607], ["O", 0.2076, 0.245, 0.7244], ["O", 0.2659, 0.4826, 0.6853], ["O", 0.0247, 0.8742, 0.919], ["O", 0.5427, 0.68, 0.86], ["O", 0.1501, 0.5014, 0.8652], ["Ta", 0.031, 0.1854, 0.9336], ["O", 0.4001, 0.085, 0.6893], ["Ta", 0.8306, 0.4632, 0.936], ["O", 0.8529, 0.1516, 0.9593], ["O", 0.6201, 0.8122, 0.9189], ["O", 0.2912, 0.6536, 0.9644], ["O", 0.4859, 0.4964, 0.6375]]}, "structure_after_r2scan": {"lattice_angstrom": [[9.567, 5.524, 0.0], [-9.567, 5.524, 0.0], [0.0, 0.0, 47.115]], "sites_fractional": [["Ga", 0.9994, 0.4927, 0.5925], ["Ga", 0.1687, 0.8347, 0.5963], ["Ga", 0.9939, 0.993, 0.5926], ["Ga", 0.162, 0.3234, 0.596], ["Ga", 0.3285, 0.6605, 0.5968], ["Ga", 0.336, 0.1655, 0.5947], ["Ga", 0.4976, 0.497, 0.5979], ["Ga", 0.6642, 0.8328, 0.5938], ["Ga", 0.503, 0.9984, 0.5937], ["Ga", 0.6673, 0.3355, 0.5959], ["Ga", 0.8381, 0.6675, 0.5948], ["Ga", 0.8314, 0.1629, 0.5959], ["N", 0.1649, 0.6657, 0.5824], ["N", 0.3355, 0.9982, 0.5813], ["N", 0.1661, 0.1596, 0.5818], ["N", 0.3297, 0.4935, 0.5833], ["N", 0.4931, 0.8272, 0.5811], ["N", 0.5012, 0.3351, 0.5823], ["N", 0.6672, 0.6638, 0.5835], ["N", 0.8292, 0.998, 0.5801], ["N", 0.6685, 0.1692, 0.5823], ["N", 0.8339, 0.5005, 0.581], ["N", 0.0026, 0.8307, 0.5812], ["N", 0.9994, 0.3256, 0.581], ["Ga", 0.1672, 0.6675, 0.5407], ["Ga", 0.3333, 0.9995, 0.5402], ["Ga", 0.1671, 0.1662, 0.5403], ["Ga", 0.3329, 0.4991, 0.5412], ["Ga", 0.4983, 0.8322, 0.5401], ["Ga", 0.5005, 0.3342, 0.5408], ["Ga", 0.6665, 0.6656, 0.541], ["Ga", 0.8324, 0.0002, 0.5396], ["Ga", 0.6675, 0.1677, 0.5406], ["Ga", 0.833, 0.5002, 0.54], ["Ga", 0.0008, 0.8326, 0.54], ["Ga", 1.0, 0.3315, 0.54], ["N", 0.0, 0.5, 0.5268], ["N", 0.1667, 0.8333, 0.5268], ["N", 0.0, 0.0, 0.5268], ["N", 0.1667, 0.3333, 0.5268], ["N", 0.3333, 0.6667, 0.5268], ["N", 0.3333, 0.1667, 0.5268], ["N", 0.5, 0.5, 0.5268], ["N", 0.6667, 0.8333, 0.5268], ["N", 0.5, 0.0, 0.5268], ["N", 0.6667, 0.3333, 0.5268], ["N", 0.8333, 0.6667, 0.5268], ["N", 0.8333, 0.1667, 0.5268], ["Ga", 0.0, 0.5, 0.4853], ["Ga", 0.1667, 0.8333, 0.4853], ["Ga", 0.0, 0.0, 0.4853], ["Ga", 0.1667, 0.3333, 0.4853], ["Ga", 0.3333, 0.6667, 0.4853], ["Ga", 0.3333, 0.1667, 0.4853], ["Ga", 0.5, 0.5, 0.4853], ["Ga", 0.6667, 0.8333, 0.4853], ["Ga", 0.5, 0.0, 0.4853], ["Ga", 0.6667, 0.3333, 0.4853], ["Ga", 0.8333, 0.6667, 0.4853], ["Ga", 0.8333, 0.1667, 0.4853], ["N", 0.1667, 0.6667, 0.4717], ["N", 0.3333, 1.0, 0.4717], ["N", 0.1667, 0.1667, 0.4717], ["N", 0.3333, 0.5, 0.4717], ["N", 0.5, 0.8333, 0.4717], ["N", 0.5, 0.3333, 0.4717], ["N", 0.6667, 0.6667, 0.4717], ["N", 0.8333, 1.0, 0.4717], ["N", 0.6667, 0.1667, 0.4717], ["N", 0.8333, 0.5, 0.4717], ["N", 0.0, 0.8333, 0.4717], ["N", 1.0, 0.3333, 0.4717], ["Ga", 0.1667, 0.6667, 0.4301], ["Ga", 0.3333, 1.0, 0.4301], ["Ga", 0.1667, 0.1667, 0.4301], ["Ga", 0.3333, 0.5, 0.4301], ["Ga", 0.5, 0.8333, 0.4301], ["Ga", 0.5, 0.3333, 0.4301], ["Ga", 0.6667, 0.6667, 0.4301], ["Ga", 0.8333, 1.0, 0.4301], ["Ga", 0.6667, 0.1667, 0.4301], ["Ga", 0.8333, 0.5, 0.4301], ["Ga", 0.0, 0.8333, 0.4301], ["Ga", 1.0, 0.3333, 0.4301], ["N", 0.0, 0.5, 0.4166], ["N", 0.1667, 0.8333, 0.4166], ["N", 0.0, 0.0, 0.4166], ["N", 0.1667, 0.3333, 0.4166], ["N", 0.3333, 0.6667, 0.4166], ["N", 0.3333, 0.1667, 0.4166], ["N", 0.5, 0.5, 0.4166], ["N", 0.6667, 0.8333, 0.4166], ["N", 0.5, 0.0, 0.4166], ["N", 0.6667, 0.3333, 0.4166], ["N", 0.8333, 0.6667, 0.4166], ["N", 0.8333, 0.1667, 0.4166], ["Ga", 0.0, 0.5, 0.375], ["Ga", 0.1667, 0.8333, 0.375], ["Ga", 0.0, 0.0, 0.375], ["Ga", 0.1667, 0.3333, 0.375], ["Ga", 0.3333, 0.6667, 0.375], ["Ga", 0.3333, 0.1667, 0.375], ["Ga", 0.5, 0.5, 0.375], ["Ga", 0.6667, 0.8333, 0.375], ["Ga", 0.5, 0.0, 0.375], ["Ga", 0.6667, 0.3333, 0.375], ["Ga", 0.8333, 0.6667, 0.375], ["Ga", 0.8333, 0.1667, 0.375], ["N", 0.1667, 0.6667, 0.3614], ["N", 0.3333, 1.0, 0.3614], ["N", 0.1667, 0.1667, 0.3614], ["N", 0.3333, 0.5, 0.3614], ["N", 0.5, 0.8333, 0.3614], ["N", 0.5, 0.3333, 0.3614], ["N", 0.6667, 0.6667, 0.3614], ["N", 0.8333, 1.0, 0.3614], ["N", 0.6667, 0.1667, 0.3614], ["N", 0.8333, 0.5, 0.3614], ["N", 0.0, 0.8333, 0.3614], ["N", 1.0, 0.3333, 0.3614], ["H", 0.3333, 1.0, 0.3398], ["H", 0.1667, 0.1667, 0.3398], ["H", 0.3333, 0.5, 0.3398], ["H", 0.5, 0.8333, 0.3398], ["H", 0.6667, 0.6667, 0.3398], ["H", 0.6667, 0.1667, 0.3398], ["H", 0.8333, 0.5, 0.3398], ["H", 0.0, 0.8333, 0.3398], ["H", 1.0, 0.3333, 0.3398], ["Ga", 0.9984, 0.5013, 0.0011], ["Ga", 0.1681, 0.8376, 0.0021], ["Ga", 0.0027, 0.006, 0.9997], ["Ga", 0.1666, 0.3371, 0.9996], ["Ga", 0.3314, 0.668, 0.0019], ["Ga", 0.3361, 0.1685, 0.9999], ["Ga", 0.4988, 0.5053, 0.0014], ["Ga", 0.6729, 0.8391, 0.0024], ["Ga", 0.5064, 0.0006, 0.9984], ["Ga", 0.6657, 0.3359, 0.999], ["Ga", 0.8311, 0.668, 0.9994], ["Ga", 0.8353, 0.1683, 0.9985], ["N", 0.1632, 0.6685, 0.0146], ["N", 0.3414, 0.0031, 0.0137], ["N", 0.1705, 0.1723, 0.0136], ["N", 0.331, 0.5006, 0.0144], ["N", 0.5011, 0.8328, 0.0139], ["N", 0.5013, 0.338, 0.0129], ["N", 0.6679, 0.6689, 0.0147], ["N", 0.8387, 0.0069, 0.0146], ["N", 0.6696, 0.171, 0.0125], ["N", 0.8324, 0.5025, 0.0133], ["N", 0.9966, 0.8359, 0.0133], ["N", 0.9992, 0.3352, 0.0135], ["Ga", 0.1657, 0.6667, 0.0555], ["Ga", 0.3355, 0.0009, 0.0548], ["Ga", 0.1673, 0.1677, 0.0548], ["Ga", 0.3325, 0.4994, 0.0554], ["Ga", 0.5001, 0.8337, 0.0551], ["Ga", 0.5003, 0.3337, 0.0547], ["Ga", 0.6673, 0.6669, 0.0555], ["Ga", 0.8349, 0.0018, 0.0553], ["Ga", 0.6673, 0.1672, 0.0542], ["Ga", 0.833, 0.5004, 0.0548], ["Ga", 0.9985, 0.8336, 0.0548], ["Ga", 0.9996, 0.3329, 0.0548], ["N", 0.0, 0.5, 0.0687], ["N", 0.1667, 0.8333, 0.0687], ["N", 0.0, 0.0, 0.0687], ["N", 0.1667, 0.3333, 0.0687], ["N", 0.3333, 0.6667, 0.0687], ["N", 0.3333, 0.1667, 0.0687], ["N", 0.5, 0.5, 0.0687], ["N", 0.6667, 0.8333, 0.0687], ["N", 0.5, 0.0, 0.0687], ["N", 0.6667, 0.3333, 0.0687], ["N", 0.8333, 0.6667, 0.0687], ["N", 0.8333, 0.1667, 0.0687], ["Ga", 0.0, 0.5, 0.1102], ["Ga", 0.1667, 0.8333, 0.1102], ["Ga", 0.0, 0.0, 0.1102], ["Ga", 0.1667, 0.3333, 0.1102], ["Ga", 0.3333, 0.6667, 0.1102], ["Ga", 0.3333, 0.1667, 0.1102], ["Ga", 0.5, 0.5, 0.1102], ["Ga", 0.6667, 0.8333, 0.1102], ["Ga", 0.5, 0.0, 0.1102], ["Ga", 0.6667, 0.3333, 0.1102], ["Ga", 0.8333, 0.6667, 0.1102], ["Ga", 0.8333, 0.1667, 0.1102], ["N", 0.1667, 0.6667, 0.1238], ["N", 0.3333, 1.0, 0.1238], ["N", 0.1667, 0.1667, 0.1238], ["N", 0.3333, 0.5, 0.1238], ["N", 0.5, 0.8333, 0.1238], ["N", 0.5, 0.3333, 0.1238], ["N", 0.6667, 0.6667, 0.1238], ["N", 0.8333, 1.0, 0.1238], ["N", 0.6667, 0.1667, 0.1238], ["N", 0.8333, 0.5, 0.1238], ["N", 0.0, 0.8333, 0.1238], ["N", 1.0, 0.3333, 0.1238], ["Ga", 0.1667, 0.6667, 0.1654], ["Ga", 0.3333, 1.0, 0.1654], ["Ga", 0.1667, 0.1667, 0.1654], ["Ga", 0.3333, 0.5, 0.1654], ["Ga", 0.5, 0.8333, 0.1654], ["Ga", 0.5, 0.3333, 0.1654], ["Ga", 0.6667, 0.6667, 0.1654], ["Ga", 0.8333, 1.0, 0.1654], ["Ga", 0.6667, 0.1667, 0.1654], ["Ga", 0.8333, 0.5, 0.1654], ["Ga", 0.0, 0.8333, 0.1654], ["Ga", 1.0, 0.3333, 0.1654], ["N", 0.0, 0.5, 0.179], ["N", 0.1667, 0.8333, 0.179], ["N", 0.0, 0.0, 0.179], ["N", 0.1667, 0.3333, 0.179], ["N", 0.3333, 0.6667, 0.179], ["N", 0.3333, 0.1667, 0.179], ["N", 0.5, 0.5, 0.179], ["N", 0.6667, 0.8333, 0.179], ["N", 0.5, 0.0, 0.179], ["N", 0.6667, 0.3333, 0.179], ["N", 0.8333, 0.6667, 0.179], ["N", 0.8333, 0.1667, 0.179], ["Ga", 0.0, 0.5, 0.2205], ["Ga", 0.1667, 0.8333, 0.2205], ["Ga", 0.0, 0.0, 0.2205], ["Ga", 0.1667, 0.3333, 0.2205], ["Ga", 0.3333, 0.6667, 0.2205], ["Ga", 0.3333, 0.1667, 0.2205], ["Ga", 0.5, 0.5, 0.2205], ["Ga", 0.6667, 0.8333, 0.2205], ["Ga", 0.5, 0.0, 0.2205], ["Ga", 0.6667, 0.3333, 0.2205], ["Ga", 0.8333, 0.6667, 0.2205], ["Ga", 0.8333, 0.1667, 0.2205], ["N", 0.1667, 0.6667, 0.2341], ["N", 0.3333, 1.0, 0.2341], ["N", 0.1667, 0.1667, 0.2341], ["N", 0.3333, 0.5, 0.2341], ["N", 0.5, 0.8333, 0.2341], ["N", 0.5, 0.3333, 0.2341], ["N", 0.6667, 0.6667, 0.2341], ["N", 0.8333, 1.0, 0.2341], ["N", 0.6667, 0.1667, 0.2341], ["N", 0.8333, 0.5, 0.2341], ["N", 0.0, 0.8333, 0.2341], ["N", 1.0, 0.3333, 0.2341], ["H", 0.3333, 1.0, 0.2557], ["H", 0.1667, 0.1667, 0.2557], ["H", 0.3333, 0.5, 0.2557], ["H", 0.5, 0.8333, 0.2557], ["H", 0.6667, 0.6667, 0.2557], ["H", 0.6667, 0.1667, 0.2557], ["H", 0.8333, 0.5, 0.2557], ["H", 0.0, 0.8333, 0.2557], ["H", 1.0, 0.3333, 0.2557], ["Ta", 0.505, 0.5473, 0.6748], ["O", 0.6405, 0.0617, 0.6861], ["O", 0.585, 0.8832, 0.814], ["O", 0.7075, 0.6489, 0.6787], ["Ta", 0.6508, 0.6754, 0.9425], ["O", 0.958, 0.7696, 0.6946], ["O", 0.3286, 0.4079, 0.8723], ["Ta", 0.7933, 0.5233, 0.8255], ["Ta", 0.124, 0.5881, 0.7437], ["O", 0.7735, 0.9218, 0.6748], ["O", 0.1611, 0.8645, 0.9646], ["O", 0.3091, 0.154, 0.7756], ["O", 0.1132, 0.251, 0.6329], ["O", 0.9582, 0.6021, 0.7391], ["O", 0.3326, 0.1527, 0.9615], ["O", 0.3726, 0.7925, 0.8802], ["Ta", 0.8668, 0.5058, 0.6517], ["O", 0.62, 0.5766, 0.9081], ["O", 0.1064, 0.0615, 0.8645], ["O", 0.8134, 0.4245, 0.7911], ["O", 0.923, 0.7034, 0.8227], ["O", 0.8782, 0.675, 0.6358], ["O", 0.5121, 0.0075, 0.6337], ["O", 0.1888, 0.8685, 0.6355], ["O", 0.5521, 0.175, 0.7958], ["O", 0.8176, 0.3367, 0.9091], ["Ta", 0.7204, 0.24, 0.7793], ["O", 0.7435, 0.8366, 0.7724], ["Ta", 0.4219, 0.9799, 0.8856], ["O", 0.0897, 0.4075, 0.7358], ["O", 0.3236, 0.6573, 0.8311], ["O", 0.4952, 0.7165, 0.6826], ["O", 0.1443, 0.3519, 0.9605], ["Ta", 0.2504, 0.6459, 0.6731], ["Ta", 0.3639, 0.2711, 0.7449], ["O", 0.4446, 0.447, 0.7603], ["Ta", 0.8815, 0.8365, 0.6645], ["O", 0.6613, 0.5047, 0.8529], ["Ta", 0.5834, 0.8993, 0.6633], ["O", 0.7932, 0.6393, 0.9599], ["O", 0.7204, 0.8529, 0.9644], ["Ge", 0.6633, 0.6393, 0.8733], ["O", 0.3777, 0.8446, 0.6708], ["Ge", 0.144, 0.3391, 0.7079], ["O", 0.8913, 0.9491, 0.8246], ["O", 0.0491, 0.3439, 0.913], ["O", 0.1512, 0.951, 0.8186], ["Ge", 0.0307, 0.7338, 0.904], ["O", 0.8627, 0.0538, 0.9138], ["O", 0.2497, 0.6837, 0.7163], ["Ta", 0.5502, 0.1056, 0.7169], ["Ta", 0.3555, 0.0102, 0.6527], ["Ta", 0.3879, 0.7632, 0.7997], ["O", 0.8296, 0.7851, 0.8695], ["Ta", 0.6813, 0.9851, 0.9342], ["O", 0.4684, 0.6857, 0.7742], ["Ta", 0.174, 0.527, 0.9364], ["O", 0.2868, 0.942, 0.914], ["O", 0.7938, 0.4554, 0.6901], ["O", 0.4168, 0.0207, 0.8462], ["O", 0.8585, 0.5935, 0.9074], ["O", 0.6131, 0.8217, 0.6308], ["Ta", 0.6046, 0.6302, 0.77], ["O", 0.9648, 0.4452, 0.6302], ["Ta", 0.3421, 0.0674, 0.813], ["Ta", 0.949, 0.3638, 0.8759], ["O", 0.3638, 0.1594, 0.6329], ["Ta", 0.2866, 0.2216, 0.8738], ["O", 0.7216, 0.226, 0.7398], ["O", 0.506, 0.2447, 0.7323], ["O", 0.6738, 0.35, 0.9596], ["O", 0.1073, 0.6337, 0.9161], ["O", 0.4586, 0.4144, 0.7006], ["O", 0.1735, 0.1659, 0.9149], ["O", 0.4761, 0.9597, 0.7385], ["O", 0.8727, 0.4474, 0.8497], ["O", 0.9939, 0.2456, 0.6873], ["O", 0.2063, 0.6402, 0.7778], ["O", 0.9774, 0.4874, 0.9607], ["O", 0.5007, 0.5525, 0.9634], ["O", 0.0853, 0.7921, 0.8694], ["O", 0.0664, 0.6008, 0.6725], ["O", 0.032, 0.0141, 0.6755], ["O", 0.699, 0.3818, 0.6342], ["Ta", 0.0039, 0.8836, 0.848], ["O", 0.2862, 0.6273, 0.6348], ["Ta", 0.9681, 0.1305, 0.6557], ["O", 0.3437, 0.2125, 0.8353], ["O", 0.3507, 0.9067, 0.7948], ["Ta", 0.8314, 0.6086, 0.7135], ["O", 0.5584, 0.9868, 0.9619], ["O", 0.8149, 0.1431, 0.7899], ["O", 0.9234, 0.94, 0.6291], ["O", 0.4102, 0.1735, 0.8884], ["O", 0.7023, 0.6205, 0.7366], ["Ta", 0.1936, 0.0068, 0.9395], ["Ta", 0.3382, 0.5989, 0.8711], ["O", 0.5934, 0.0389, 0.9041], ["O", 0.3211, 0.5711, 0.912], ["O", 0.8968, 0.2075, 0.8585], ["Ta", 0.7663, 0.9589, 0.8016], ["O", 0.8187, 0.1235, 0.6346], ["O", 0.6628, 0.5672, 0.7989], ["O", 0.0435, 0.049, 0.9611], ["O", 0.1986, 0.2339, 0.7236], ["O", 0.2622, 0.4771, 0.6851], ["O", 0.0189, 0.8688, 0.9199], ["O", 0.5326, 0.669, 0.8611], ["O", 0.1382, 0.49, 0.8658], ["Ta", 0.0223, 0.1776, 0.934], ["O", 0.3913, 0.0736, 0.6897], ["Ta", 0.8254, 0.4589, 0.9365], ["O", 0.8486, 0.1467, 0.9597], ["O", 0.6081, 0.8027, 0.9196], ["O", 0.2831, 0.6445, 0.9646], ["O", 0.4827, 0.4914, 0.637]]}, "definitions": "The barrier for holes is the channel's valence edge less the insulator's, and that for electrons is the insulator's conduction edge less the channel's. By our own rule, the glass's valence edge passes over one filled level for every 20 anions, which in oxides usually puts it 0.2 to 0.7 eV under the highest, and with nitrogen can put it further. Its conduction edge passes over up to as many empty levels that are spread over fewer than ten atoms.", "run_times": ["r²SCAN and HSE06 on the channel's crystal (4 atoms): 11 s on 16 vCPUs (Intel Xeon).", "melt, quench and vibrations of the glass with PET-MAD, 6 runs (100 atoms): 2,168 to 2,248 s each on 4 vCPUs (AMD EPYC).", "r²SCAN relaxation of the glass in the DFT code, 6 runs (100 atoms): 132 to 803 s each on 16 vCPUs (AMD EPYC, Intel Xeon).", "levels of the glass in the DFT code, once with HSE06 and twice with dielectric-dependent PBE0, 6 runs (100 atoms): 270 to 568 s each on 16 vCPUs (AMD EPYC, Intel Xeon).", "melt and quench of the insulator on the channel with PET-MAD, 10 runs (284 atoms): 1,130 to 1,879 s each on 16 vCPUs (AMD EPYC).", "r²SCAN relaxation of the stack in the DFT code, 10 runs (374 atoms): 393 to 1,088 s each on 16 vCPUs (AMD EPYC, Intel Xeon)."]}